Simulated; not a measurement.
{"formula": "Ca2FeIrO6", "space_group": "P2_1/c", "property": "effective masses", "method": {"name": "r²SCAN+U without spin–orbit coupling or phonons, as the bare bands' conductivity masses, averaged over each edge's carriers at 300 K", "program": "The DFT code and BoltzTraP2 26.3.1"}, "notes": ["A carrier's mass is the harmonic mean over directions.", "The distance to the next band is the least at one k-point, among the states within 0.1 eV of the edge.", "The masses are averaged over magnetic domains.", "Spin–orbit coupling on its heavy atoms can change the masses markedly.", "The moments are held in their order, which a real crystal may have lost at 300 K. Another order, even of nearly the same energy, can halve or double a heavy mass.", "These masses can depend strongly on the U, and with the same U two codes differed by a quarter in one of our tests. Real carriers in such a crystal may hop as small polarons, which are left out.", "The remaining notes are on the crystal's structure and ground state.", "The magnetic orders were compared without spin–orbit coupling, which is strong on Ir, and can change which is lowest.", "r²SCAN+U can choose the wrong magnetic order, or give one to a crystal that really has none."], "caution": "Some of these results are doubtful; see the notes after them.", "values": {"electron_mass_mₑ": 6.5, "electron_masses_by_direction_mₑ": {"at 8° from a": 3.4, "at 8° from the normal to the ab plane": 9.7, "along b": 17}, "electron_density_of_states_mass_mₑ": 6.7, "effective_density_of_conduction_states_at_300_K_per_cm3": 4.3e+20, "distance_to_the_next_conduction_band_of_its_spin_eV": 0.0, "hole_mass_mₑ": 3.6, "hole_masses_by_direction_mₑ": {"at 15° from the normal to the ab plane": 2.3, "along b": 4.8, "at 15° from a": 5.3}, "hole_density_of_states_mass_mₑ": 5.4, "effective_density_of_valence_states_at_300_K_per_cm3": 3.2e+20, "distance_to_the_next_valence_band_of_its_spin_eV": 0.01}, "structure": {"cell": {"a": 5.367, "b": 5.506, "c": 9.41, "beta": 125.14}, "sites": [["Ca", "4e", 0.2594, 0.0543, 0.7477], ["Fe", "2a", 0, 0, 0], ["Ir", "2d", 0.5, 0, 0.5], ["O", "4e", 0.1614, 0.0254, 0.2498], ["O", "4e", 0.2492, 0.7035, 0.0475], ["O", "4e", 0.3536, 0.2107, 0.045]], "relaxed_in": "r²SCAN+U (U = 2.5 eV on Fe)", "starting_structure": "a calculated one from the Materials Project"}, "ground_state": {"method": "r²SCAN+U", "program": "dft", "energy_above_hull_meV_per_atom": 3, "magnetic_order": "antiferromagnetic"}, "notes_on_the_results": {"notes": ["The gap of these bands, 0.18 eV, is well under HSE06's, 1.32, but HSE06 can overstate the gaps of such compounds, so either may be the nearer.", "The real crystal may be a metal, without these band edges.", "The magnetic cell is twice as large as the crystal's primitive cell. That folds the bands, so the next band can be the same one, brought from another wavevector.", "The remaining notes are on the crystal's structure and ground state.", "In its magnetic order, a distortion shifts atoms by up to 0.03 Å, which is averaged out in the structure that is given.", "The ground state's band edges weren't searched for again with spin–orbit coupling, so its gap with that may be too wide.", "The crystal has moments on Ir, which has no U, and in our tests on such compounds so narrow a gap in r²SCAN+U was typically a seventh of HSE06's."], "on_the_method": {"known_error": "We have no test on magnets or on bands as narrow as its electrons' and holes', whose masses depend strongly on the functional and the U, and whose real carriers often hop as small polarons."}}, "run_times": {"this_property": ["r²SCAN+U single point with band energies, 5 runs (40 atoms, 240 k-points, spin-polarised): from 4.3 min (bands at 68 k-points) to 9.8 min (bands at 320 k-points) on 16 vCPUs (AMD EPYC), summing to 39 min.", "BoltzTraP2, band interpolation and Boltzmann transport (40 atoms, 16 bands, 599 irreducible k-points): 11 s on 4 vCPUs (AMD EPYC).", "Together these used 11 vCPU-hours."]}}